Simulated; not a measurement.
{"material": "amorphous Sr₀.₆B₀.₄O₀.₇₃N₀.₃₁ on GaSb", "family": "amorphous insulators on silicon, germanium and other cubic channels", "design": {"channel": "GaSb", "host": "Sr", "guest": "B", "share": 0.4, "nitrogen": 0.3}, "what": "one periodic stack of amorphous Sr₀.₆B₀.₄O₀.₇₃N₀.₃₁ and GaSb(001), with two interfaces", "formula": "Ga48Sr51B34N30O69Sb40", "method": "A stack is periodic, with two abrupt interfaces on GaSb(001), and has no native oxide, interlayer, hydrogen or fixed charge. Both of the channel's faces end in Ga. The insulator has just enough extra anions to take the electrons of the faces' cut bonds. The insulator was melted and quenched between the faces by the learned potential PET-MAD, with every mass set to 25 u, under restraints that keep the channel whole, its back bonds free of anions, the anions apart and the film unpolarised. Then r²SCAN relaxed it for up to about eight steps at one k-point, with the channel's inner planes held, and lined up the two sides by the potentials at their atoms. The insulator's edges are medians over 6 cells of the glass alone, which PET-MAD quenched and r²SCAN relaxed. They are from PBE0 with 1/ε∞ of exact exchange, in one snapshot of PET-MAD's zero-point and 300 K vibrations. The channel's edges are HSE06's at r²SCAN's lattice, with the valence edge raised as spin–orbit coupling raises r²SCAN's. The code is our DFT code, but for the channel's lattice and spin–orbit shift and the glass's ε∞, which are VASP's.", "check_against_measurements": {"summary": "This method failed its check, against internal photoemission from one group on 12 channels and photoemission from seven groups on silicon. Between channels, a change in the insulator's conduction edge over the channel's valence edge was 0.68 eV off (root mean square), where 0.5 was allowed and predicting no change gives 0.70. A change of insulator was 0.69 eV off for electrons, against 0.64, and 0.87 for holes, against 0.92. Without silica, both were about twice as far off as predicting no change. Against internal photoemission, the conduction edges of insulators other than silica lay 0.5 eV too low on silicon, on average, and 0.5 eV too high on germanium. Barriers for holes were 0.7 eV too high on average, and Al₂O₃'s and HfO₂'s on silicon 0.9 to 2.3 eV too high. Nine of the alloy channels weren't compared, SiGe among them. The channel's gap, which the barrier for electrons subtracts, is unchecked, as are the density, the permittivity and the bonds.", "properties": {}}, "caveats": ["The potential feels no long-range field, and it sets where the ions near the interface end up, and so the interface's dipole. Melting eight pairs again in r²SCAN moved their mean barriers by up to 0.7 eV, and the standard errors leave that out.", "A stack has a gap if r²SCAN gives it over 0.3 eV at its one k-point. The others are averaged in, and the mean is unsound if they are the majority.", "By our own rule, a cell is partly crystallised if its cations' strongest Bragg peak is over half a perfect crystal's. Glassy ones have 0.15 to 0.4 of it, and some lie between.", "The hybrid's gaps of these glasses can miss those of real films by about 2 eV either way. Silica's is 9.9 eV against a measured 8.9 (Afanas'ev and Stesmans, 2000)."], "this_stack": {"electron_barrier_ev": 2.129, "hole_barrier_ev": 2.244, "r2scan_gap_at_one_k_point_ev": 0.079}, "mean_of_all_stacks": {"electron_barrier_ev": 1.733, "hole_barrier_ev": 2.643, "percent_with_a_gap": 80.0}, "partly_crystallised": false, "strongest_bragg_peak_of_the_cations": 0.103, "mean_atom_of_the_channel_faces": {"bonds_to_insulator_anions": 1.938, "bonds_to_insulator_cations": 0.062, "bonds_along_the_face": 0.125, "share_with_under_four_bonds": 0.0}, "largest_force_left_ev_angstrom": 0.192, "quench_ps": 14.4, "structure_from_learned_potential": {"lattice_angstrom": [[12.272, 0.0, 0.0], [0.0, 12.272, 0.0], [0.0, 0.0, 37.444]], "sites_fractional": [["Ga", 0.0248, 0.0311, 0.4135], ["Ga", 0.2231, 0.2267, 0.4118], ["Ga", 0.9172, 0.4661, 0.4138], ["Ga", 0.2758, 0.7993, 0.4168], ["Ga", 0.4838, 0.9866, 0.4115], ["Ga", 0.8038, 0.2951, 0.4164], ["Ga", 0.533, 0.5083, 0.3963], ["Ga", 0.6996, 0.7263, 0.4117], ["Sb", 0.1128, 0.3838, 0.3761], ["Sb", 0.3689, 0.1239, 0.3693], ["Sb", 0.127, 0.8811, 0.3716], ["Sb", 0.3704, 0.6319, 0.371], ["Sb", 0.6391, 0.3524, 0.3662], ["Sb", 0.8774, 0.1317, 0.3716], ["Sb", 0.6167, 0.8761, 0.3681], ["Sb", 0.8606, 0.6294, 0.3705], ["Ga", 0.0041, 0.2542, 0.3302], ["Ga", 0.2485, 0.9989, 0.3278], ["Ga", 0.9988, 0.7472, 0.3306], ["Ga", 0.2455, 0.4993, 0.3313], ["Ga", 0.4959, 0.2445, 0.3275], ["Ga", 0.7514, 0.0021, 0.3296], ["Ga", 0.4954, 0.7478, 0.3277], ["Ga", 0.7498, 0.4994, 0.3277], ["Sb", 0.125, 0.125, 0.2868], ["Sb", 0.375, 0.375, 0.2868], ["Sb", 0.125, 0.625, 0.2868], ["Sb", 0.375, 0.875, 0.2868], ["Sb", 0.625, 0.125, 0.2868], ["Sb", 0.875, 0.375, 0.2868], ["Sb", 0.625, 0.625, 0.2868], ["Sb", 0.875, 0.875, 0.2868], ["Ga", 0.0, 0.0, 0.2458], ["Ga", 0.25, 0.25, 0.2458], ["Ga", 0.0, 0.5, 0.2458], ["Ga", 0.25, 0.75, 0.2458], ["Ga", 0.5, 0.0, 0.2458], ["Ga", 0.75, 0.25, 0.2458], ["Ga", 0.5, 0.5, 0.2458], ["Ga", 0.75, 0.75, 0.2458], ["Sb", 0.125, 0.375, 0.2048], ["Sb", 0.375, 0.125, 0.2048], ["Sb", 0.125, 0.875, 0.2048], ["Sb", 0.375, 0.625, 0.2048], ["Sb", 0.625, 0.375, 0.2048], ["Sb", 0.875, 0.125, 0.2048], ["Sb", 0.625, 0.875, 0.2048], ["Sb", 0.875, 0.625, 0.2048], ["Ga", 0.0, 0.25, 0.1639], ["Ga", 0.25, 0.0, 0.1639], ["Ga", 0.0, 0.75, 0.1639], ["Ga", 0.25, 0.5, 0.1639], ["Ga", 0.5, 0.25, 0.1639], ["Ga", 0.75, 0.0, 0.1639], ["Ga", 0.5, 0.75, 0.1639], ["Ga", 0.75, 0.5, 0.1639], ["Sb", 0.125, 0.125, 0.1229], ["Sb", 0.375, 0.375, 0.1229], ["Sb", 0.125, 0.625, 0.1229], ["Sb", 0.375, 0.875, 0.1229], ["Sb", 0.625, 0.125, 0.1229], ["Sb", 0.875, 0.375, 0.1229], ["Sb", 0.625, 0.625, 0.1229], ["Sb", 0.875, 0.875, 0.1229], ["Ga", 0.0056, 0.9948, 0.0812], ["Ga", 0.2452, 0.2532, 0.0837], ["Ga", 0.0043, 0.497, 0.0807], ["Ga", 0.2508, 0.7474, 0.0785], ["Ga", 0.5078, 0.9937, 0.0816], ["Ga", 0.7517, 0.2496, 0.081], ["Ga", 0.4918, 0.5099, 0.0819], ["Ga", 0.7506, 0.7492, 0.0832], ["Sb", 0.1244, 0.3646, 0.0379], ["Sb", 0.368, 0.1246, 0.0454], ["Sb", 0.1228, 0.8743, 0.036], ["Sb", 0.3866, 0.6357, 0.0341], ["Sb", 0.6274, 0.3917, 0.0438], ["Sb", 0.8915, 0.1272, 0.04], ["Sb", 0.6293, 0.8596, 0.0391], ["Sb", 0.8797, 0.634, 0.041], ["Ga", 0.0392, 0.2064, 0.9904], ["Ga", 0.2387, 0.0221, 0.9967], ["Ga", 0.9688, 0.7689, 0.9929], ["Ga", 0.2861, 0.4644, 0.002], ["Ga", 0.4737, 0.2804, 0.0112], ["Ga", 0.787, 0.9757, 0.0031], ["Ga", 0.5303, 0.7342, 0.9752], ["Ga", 0.7349, 0.5398, 0.0005], ["O", 0.7076, 0.9423, 0.76], ["O", 0.0061, 0.469, 0.8987], ["O", 0.101, 0.3268, 0.596], ["Sr", 0.3281, 0.0303, 0.4862], ["B", 0.7949, 0.2498, 0.4924], ["O", 0.3236, 0.2344, 0.4502], ["O", 0.9555, 0.5388, 0.5949], ["Sr", 0.0243, 0.8743, 0.6725], ["Sr", 0.7835, 0.6722, 0.5888], ["Sr", 0.0357, 0.1378, 0.4946], ["Sr", 0.2649, 0.333, 0.7726], ["Sr", 0.838, 0.191, 0.7988], ["B", 0.7589, 0.8408, 0.5332], ["B", 0.2834, 0.2662, 0.8517], ["N", 0.0718, 0.4427, 0.783], ["N", 0.1184, 0.5108, 0.4904], ["B", 0.367, 0.1841, 0.6246], ["O", 0.5684, 0.2474, 0.5765], ["Sr", 0.0955, 0.0912, 0.7425], ["O", 0.4051, 0.6532, 0.7688], ["Sr", 0.1039, 0.6552, 0.6101], ["Sr", 0.4947, 0.7078, 0.6623], ["B", 0.5618, 0.2569, 0.681], ["Sr", 0.2291, 0.7879, 0.7543], ["Sr", 0.5524, 0.7888, 0.7601], ["B", 0.3737, 0.5451, 0.7734], ["B", 0.0012, 0.6899, 0.8095], ["O", 0.3717, 0.2774, 0.8335], ["B", 0.4376, 0.6531, 0.9102], ["O", 0.9371, 0.7077, 0.7831], ["O", 0.4955, 0.4689, 0.4448], ["Sr", 0.2313, 0.7615, 0.9499], ["O", 0.455, 0.1562, 0.9217], ["Sr", 0.761, 0.246, 0.9671], ["O", 0.6682, 0.053, 0.7081], ["O", 0.1506, 0.9971, 0.6363], ["N", 0.7492, 0.2356, 0.4596], ["Sr", 0.4932, 0.5961, 0.8366], ["O", 0.8802, 0.8821, 0.9751], ["O", 0.9624, 0.0856, 0.8825], ["Sr", 0.0444, 0.4731, 0.6945], ["Sr", 0.7658, 0.0947, 0.5635], ["Sr", 0.3444, 0.3944, 0.6766], ["Sr", 0.7594, 0.996, 0.4582], ["Sr", 0.5562, 0.5917, 0.5495], ["B", 0.1267, 0.2501, 0.6907], ["N", 0.3589, 0.7035, 0.5383], ["O", 0.1554, 0.9972, 0.5118], ["B", 0.873, 0.0328, 0.8744], ["B", 0.3538, 0.9349, 0.8222], ["B", 0.5404, 0.5113, 0.6232], ["Sr", 0.2326, 0.7587, 0.859], ["Sr", 0.3248, 0.5837, 0.4736], ["N", 0.1725, 0.47, 0.6418], ["Sr", 0.584, 0.3241, 0.7691], ["N", 0.7759, 0.56, 0.8377], ["N", 0.3888, 0.9335, 0.7402], ["Sr", 0.5361, 0.2495, 0.4584], ["N", 0.188, 0.9085, 0.8983], ["N", 0.9289, 0.5381, 0.4587], ["O", 0.9597, 0.2702, 0.9536], ["B", 0.9542, 0.8033, 0.5601], ["O", 0.7923, 0.2019, 0.6203], ["Sr", 0.9608, 0.2958, 0.8859], ["O", 0.333, 0.9419, 0.9694], ["B", 0.3617, 0.8178, 0.5519], ["Sr", 0.9466, 0.6393, 0.8884], ["B", 0.7318, 0.0274, 0.7372], ["O", 0.9524, 0.0307, 0.58], ["O", 0.2133, 0.7435, 0.4557], ["Sr", 0.7331, 0.8867, 0.9266], ["Sr", 0.281, 0.3417, 0.5582], ["Sr", 0.8138, 0.2363, 0.6973], ["Sr", 0.5469, 0.8262, 0.4887], ["O", 0.5301, 0.8875, 0.6496], ["O", 0.3847, 0.8927, 0.4342], ["Sr", 0.5596, 0.4683, 0.9467], ["O", 0.4907, 0.2648, 0.7059], ["O", 0.8835, 0.5801, 0.7127], ["O", 0.4124, 0.8994, 0.5325], ["Sr", 0.5644, 0.2472, 0.856], ["B", 0.0282, 0.5297, 0.4724], ["B", 0.1157, 0.5246, 0.7653], ["Sr", 0.7668, 0.6369, 0.4906], ["N", 0.4011, 0.2791, 0.6127], ["Sr", 0.8685, 0.5109, 0.7749], ["O", 0.2894, 0.1087, 0.7633], ["B", 0.7354, 0.4457, 0.8367], ["N", 0.5432, 0.6223, 0.4861], ["Sr", 0.395, 0.9385, 0.9048], ["O", 0.1858, 0.3205, 0.7126], ["B", 0.5584, 0.5669, 0.4546], ["O", 0.5465, 0.0464, 0.4516], ["B", 0.7461, 0.7383, 0.705], ["Sr", 0.7218, 0.3696, 0.5846], ["O", 0.7231, 0.8037, 0.4528], ["O", 0.401, 0.4604, 0.75], ["O", 0.3883, 0.368, 0.9811], ["Sr", 0.6388, 0.9719, 0.8209], ["O", 0.1546, 0.5963, 0.7436], ["O", 0.3215, 0.5165, 0.8056], ["Sr", 0.7017, 0.5016, 0.6905], ["O", 0.8093, 0.3598, 0.8393], ["O", 0.4116, 0.7363, 0.8877], ["Sr", 0.9126, 0.902, 0.7679], ["Sr", 0.1558, 0.4863, 0.8476], ["N", 0.8696, 0.7975, 0.5337], ["O", 0.1038, 0.3204, 0.5122], ["B", 0.9034, 0.4907, 0.621], ["O", 0.0612, 0.7708, 0.5524], ["O", 0.1254, 0.1308, 0.4325], ["B", 0.5365, 0.2165, 0.9368], ["Sr", 0.5175, 0.014, 0.981], ["N", 0.3309, 0.0873, 0.6353], ["N", 0.7836, 0.9786, 0.8687], ["Sr", 0.9824, 0.4735, 0.9616], ["N", 0.4419, 0.9676, 0.8381], ["Sr", 0.0614, 0.8324, 0.4877], ["O", 0.7492, 0.3711, 0.7402], ["O", 0.32, 0.842, 0.5848], ["B", 0.3403, 0.0208, 0.7535], ["O", 0.7627, 0.5267, 0.5463], ["Sr", 0.2708, 0.2487, 0.9361], ["O", 0.5559, 0.8538, 0.9469], ["N", 0.8394, 0.4454, 0.6441], ["O", 0.2047, 0.4614, 0.9551], ["Sr", 0.4747, 0.9748, 0.5965], ["O", 0.0078, 0.6718, 0.6726], ["B", 0.1654, 0.4022, 0.4965], ["N", 0.6522, 0.7291, 0.8168], ["O", 0.0813, 0.9046, 0.7324], ["O", 0.639, 0.6303, 0.9759], ["O", 0.7295, 0.9449, 0.5218], ["N", 0.8488, 0.7736, 0.6975], ["Sr", 0.0469, 0.9823, 0.9342], ["O", 0.4213, 0.6626, 0.9479], ["N", 0.2177, 0.5999, 0.9024], ["N", 0.6284, 0.5972, 0.4235], ["O", 0.2385, 0.5549, 0.567], ["B", 0.2143, 0.0801, 0.6495], ["O", 0.5533, 0.2125, 0.9741], ["O", 0.6473, 0.1688, 0.8056], ["O", 0.0115, 0.2647, 0.6902], ["N", 0.0652, 0.6709, 0.8365], ["O", 0.0038, 0.0702, 0.7982], ["O", 0.8976, 0.9886, 0.6395], ["Sr", 0.1372, 0.0454, 0.844], ["O", 0.7192, 0.0427, 0.9646], ["N", 0.6376, 0.2457, 0.6572], ["Sr", 0.4745, 0.0342, 0.6886], ["B", 0.6901, 0.1708, 0.6317], ["O", 0.9583, 0.9871, 0.4549], ["N", 0.1895, 0.2601, 0.8688], ["N", 0.2792, 0.3889, 0.4912], ["O", 0.6248, 0.4251, 0.8289], ["N", 0.5286, 0.4338, 0.5948], ["O", 0.2596, 0.8988, 0.8103], ["B", 0.3236, 0.284, 0.4844], ["N", 0.1513, 0.1224, 0.9713], ["Sr", 0.9978, 0.1665, 0.6281], ["O", 0.778, 0.4485, 0.9647], ["B", 0.2121, 0.5297, 0.9279], ["O", 0.5068, 0.5001, 0.6586], ["B", 0.9166, 0.6721, 0.6944], ["O", 0.5939, 0.6121, 0.6155], ["B", 0.7164, 0.6495, 0.8272], ["B", 0.1344, 0.3973, 0.6196], ["Sr", 0.9513, 0.4318, 0.5359], ["O", 0.4842, 0.558, 0.8983], ["B", 0.2953, 0.6312, 0.554], ["O", 0.6728, 0.769, 0.5415], ["B", 0.9257, 0.9502, 0.6054], ["O", 0.3806, 0.2237, 0.5091], ["O", 0.6462, 0.0732, 0.6215], ["Sr", 0.7204, 0.9272, 0.6611], ["N", 0.9348, 0.8354, 0.5981], ["O", 0.8314, 0.0832, 0.7412], ["B", 0.5038, 0.3178, 0.5947], ["N", 0.1718, 0.1604, 0.6724], ["N", 0.6449, 0.7046, 0.7069], ["N", 0.8378, 0.2522, 0.5249], ["O", 0.0178, 0.6958, 0.9537], ["Sr", 0.1476, 0.9422, 0.5729], ["O", 0.6088, 0.2818, 0.919]]}, "structure_after_r2scan": {"lattice_angstrom": [[12.272, 0.0, 0.0], [0.0, 12.272, 0.0], [0.0, 0.0, 37.444]], "sites_fractional": [["Ga", 0.032, 0.0273, 0.4136], ["Ga", 0.2314, 0.2214, 0.4099], ["Ga", 0.9255, 0.4571, 0.4127], ["Ga", 0.2804, 0.7961, 0.4169], ["Ga", 0.4895, 0.9835, 0.411], ["Ga", 0.8066, 0.2902, 0.4148], ["Ga", 0.532, 0.5072, 0.3948], ["Ga", 0.7082, 0.7236, 0.4093], ["Sb", 0.1177, 0.3798, 0.3755], ["Sb", 0.375, 0.1194, 0.3678], ["Sb", 0.1308, 0.878, 0.3714], ["Sb", 0.3698, 0.6304, 0.3705], ["Sb", 0.642, 0.3524, 0.3656], ["Sb", 0.8819, 0.1275, 0.3708], ["Sb", 0.6207, 0.8746, 0.3665], ["Sb", 0.8681, 0.6236, 0.3696], ["Ga", 0.0053, 0.254, 0.3298], ["Ga", 0.2487, 0.9978, 0.3276], ["Ga", 0.0001, 0.7487, 0.3302], ["Ga", 0.245, 0.4981, 0.3308], ["Ga", 0.4976, 0.2461, 0.3273], ["Ga", 0.7538, 0.0034, 0.3291], ["Ga", 0.4953, 0.7471, 0.3277], ["Ga", 0.7507, 0.4996, 0.3274], ["Sb", 0.125, 0.125, 0.2868], ["Sb", 0.375, 0.375, 0.2868], ["Sb", 0.125, 0.625, 0.2868], ["Sb", 0.375, 0.875, 0.2868], ["Sb", 0.625, 0.125, 0.2868], ["Sb", 0.875, 0.375, 0.2868], ["Sb", 0.625, 0.625, 0.2868], ["Sb", 0.875, 0.875, 0.2868], ["Ga", 0.0, 0.0, 0.2458], ["Ga", 0.25, 0.25, 0.2458], ["Ga", 0.0, 0.5, 0.2458], ["Ga", 0.25, 0.75, 0.2458], ["Ga", 0.5, 0.0, 0.2458], ["Ga", 0.75, 0.25, 0.2458], ["Ga", 0.5, 0.5, 0.2458], ["Ga", 0.75, 0.75, 0.2458], ["Sb", 0.125, 0.375, 0.2048], ["Sb", 0.375, 0.125, 0.2048], ["Sb", 0.125, 0.875, 0.2048], ["Sb", 0.375, 0.625, 0.2048], ["Sb", 0.625, 0.375, 0.2048], ["Sb", 0.875, 0.125, 0.2048], ["Sb", 0.625, 0.875, 0.2048], ["Sb", 0.875, 0.625, 0.2048], ["Ga", 0.0, 0.25, 0.1639], ["Ga", 0.25, 0.0, 0.1639], ["Ga", 0.0, 0.75, 0.1639], ["Ga", 0.25, 0.5, 0.1639], ["Ga", 0.5, 0.25, 0.1639], ["Ga", 0.75, 0.0, 0.1639], ["Ga", 0.5, 0.75, 0.1639], ["Ga", 0.75, 0.5, 0.1639], ["Sb", 0.125, 0.125, 0.1229], ["Sb", 0.375, 0.375, 0.1229], ["Sb", 0.125, 0.625, 0.1229], ["Sb", 0.375, 0.875, 0.1229], ["Sb", 0.625, 0.125, 0.1229], ["Sb", 0.875, 0.375, 0.1229], ["Sb", 0.625, 0.625, 0.1229], ["Sb", 0.875, 0.875, 0.1229], ["Ga", 0.0014, 0.9987, 0.0818], ["Ga", 0.2421, 0.2563, 0.0836], ["Ga", 0.0016, 0.4991, 0.0805], ["Ga", 0.2481, 0.7503, 0.0792], ["Ga", 0.5055, 0.9965, 0.0817], ["Ga", 0.7496, 0.2514, 0.0813], ["Ga", 0.4918, 0.51, 0.082], ["Ga", 0.7494, 0.7501, 0.0835], ["Sb", 0.1197, 0.3668, 0.0374], ["Sb", 0.3641, 0.1267, 0.0452], ["Sb", 0.1188, 0.8765, 0.0382], ["Sb", 0.3809, 0.6349, 0.035], ["Sb", 0.6239, 0.3893, 0.0431], ["Sb", 0.8855, 0.1306, 0.0402], ["Sb", 0.6258, 0.8624, 0.0407], ["Sb", 0.8719, 0.6293, 0.0409], ["Ga", 0.0281, 0.2126, 0.9903], ["Ga", 0.2275, 0.0251, 0.998], ["Ga", 0.9684, 0.7678, 0.9962], ["Ga", 0.2807, 0.4661, 0.0016], ["Ga", 0.4694, 0.2817, 0.0097], ["Ga", 0.7812, 0.9774, 0.0044], ["Ga", 0.5166, 0.7264, 0.9802], ["Ga", 0.7269, 0.5337, 0.999], ["O", 0.7107, 0.9333, 0.765], ["O", 0.9855, 0.4743, 0.8929], ["O", 0.1201, 0.3144, 0.5956], ["Sr", 0.3397, 0.0177, 0.4865], ["B", 0.8077, 0.2394, 0.4901], ["O", 0.3337, 0.2316, 0.4468], ["O", 0.9526, 0.5163, 0.5966], ["Sr", 0.0333, 0.865, 0.6727], ["Sr", 0.7975, 0.659, 0.5865], ["Sr", 0.0511, 0.1364, 0.4937], ["Sr", 0.2678, 0.3356, 0.7714], ["Sr", 0.823, 0.1783, 0.7915], ["B", 0.7713, 0.8292, 0.5308], ["B", 0.2476, 0.2626, 0.8541], ["N", 0.0758, 0.4418, 0.7807], ["N", 0.1307, 0.5095, 0.4887], ["B", 0.3748, 0.1719, 0.6145], ["O", 0.5775, 0.2363, 0.5694], ["Sr", 0.1027, 0.0837, 0.7425], ["O", 0.4069, 0.6502, 0.7615], ["Sr", 0.1063, 0.6379, 0.6095], ["Sr", 0.5046, 0.6903, 0.6578], ["B", 0.5822, 0.2255, 0.677], ["Sr", 0.2367, 0.7846, 0.7566], ["Sr", 0.5581, 0.7887, 0.7529], ["B", 0.3785, 0.5444, 0.7701], ["B", 0.9952, 0.6872, 0.8066], ["O", 0.3341, 0.2874, 0.8363], ["B", 0.4312, 0.6725, 0.9126], ["O", 0.9294, 0.6976, 0.7804], ["O", 0.5028, 0.4675, 0.4436], ["Sr", 0.2258, 0.7604, 0.9497], ["O", 0.4316, 0.1571, 0.9241], ["Sr", 0.7508, 0.2449, 0.9621], ["O", 0.6432, 0.0019, 0.7093], ["O", 0.1525, 0.0063, 0.641], ["N", 0.7551, 0.2287, 0.4582], ["Sr", 0.493, 0.5718, 0.8331], ["O", 0.8772, 0.8803, 0.9788], ["O", 0.9308, 0.0816, 0.8823], ["Sr", 0.0574, 0.4605, 0.6937], ["Sr", 0.7978, 0.0685, 0.5584], ["Sr", 0.3568, 0.3632, 0.6705], ["Sr", 0.7705, 0.9916, 0.4548], ["Sr", 0.5689, 0.581, 0.5474], ["B", 0.1567, 0.2345, 0.6892], ["N", 0.3674, 0.6815, 0.5379], ["O", 0.1687, 0.9953, 0.5136], ["B", 0.851, 0.0124, 0.877], ["B", 0.354, 0.9588, 0.8273], ["B", 0.5601, 0.4948, 0.6204], ["Sr", 0.2195, 0.7616, 0.8606], ["Sr", 0.3329, 0.581, 0.4725], ["N", 0.1849, 0.4621, 0.641], ["Sr", 0.5852, 0.3121, 0.7649], ["N", 0.7569, 0.5515, 0.8311], ["N", 0.3866, 0.9308, 0.7413], ["Sr", 0.5446, 0.2413, 0.4592], ["N", 0.1648, 0.9119, 0.8992], ["N", 0.9385, 0.5257, 0.4579], ["O", 0.9527, 0.2743, 0.9522], ["B", 0.9631, 0.7998, 0.5616], ["O", 0.8058, 0.1881, 0.6123], ["Sr", 0.9472, 0.2939, 0.8818], ["O", 0.3194, 0.9431, 0.9707], ["B", 0.3719, 0.796, 0.5512], ["Sr", 0.9023, 0.6307, 0.8763], ["B", 0.7186, 0.0045, 0.7362], ["O", 0.9766, 0.0158, 0.5813], ["O", 0.2209, 0.7441, 0.4566], ["Sr", 0.7211, 0.8626, 0.9336], ["Sr", 0.2884, 0.327, 0.555], ["Sr", 0.834, 0.2268, 0.6922], ["Sr", 0.5649, 0.8233, 0.4875], ["O", 0.5287, 0.8759, 0.6476], ["O", 0.3901, 0.8894, 0.4326], ["Sr", 0.5499, 0.4787, 0.9407], ["O", 0.5108, 0.246, 0.7012], ["O", 0.8941, 0.5676, 0.7108], ["O", 0.4207, 0.8777, 0.531], ["Sr", 0.5235, 0.2148, 0.8523], ["B", 0.0399, 0.523, 0.4703], ["B", 0.1187, 0.5252, 0.7634], ["Sr", 0.779, 0.6298, 0.4877], ["N", 0.4166, 0.2687, 0.608], ["Sr", 0.8715, 0.4938, 0.7729], ["O", 0.2951, 0.1106, 0.764], ["B", 0.7238, 0.4332, 0.8304], ["N", 0.5586, 0.6195, 0.4842], ["Sr", 0.3689, 0.9564, 0.9071], ["O", 0.1971, 0.3144, 0.712], ["B", 0.567, 0.5634, 0.4526], ["O", 0.554, 0.0389, 0.4513], ["B", 0.7582, 0.7267, 0.7025], ["Sr", 0.7362, 0.3481, 0.5764], ["O", 0.7375, 0.7974, 0.4502], ["O", 0.4186, 0.4513, 0.7529], ["O", 0.3819, 0.3707, 0.9808], ["Sr", 0.6314, 0.9543, 0.8237], ["O", 0.1564, 0.5973, 0.7418], ["O", 0.3165, 0.5261, 0.8015], ["Sr", 0.7161, 0.4878, 0.6877], ["O", 0.8077, 0.3572, 0.8303], ["O", 0.3809, 0.7604, 0.898], ["Sr", 0.9106, 0.8913, 0.7631], ["Sr", 0.1462, 0.4886, 0.8453], ["N", 0.8838, 0.7931, 0.5333], ["O", 0.1172, 0.3191, 0.5112], ["B", 0.9159, 0.4588, 0.6237], ["O", 0.0725, 0.7715, 0.556], ["O", 0.1319, 0.129, 0.4307], ["B", 0.5177, 0.2196, 0.9354], ["Sr", 0.5091, 0.0148, 0.9809], ["N", 0.3309, 0.0724, 0.6194], ["N", 0.7735, 0.9403, 0.8742], ["Sr", 0.9743, 0.4837, 0.9562], ["N", 0.4347, 0.008, 0.8434], ["Sr", 0.0707, 0.8314, 0.4908], ["O", 0.759, 0.3518, 0.7372], ["O", 0.3337, 0.8195, 0.5845], ["B", 0.3433, 0.0211, 0.7543], ["O", 0.7756, 0.5156, 0.5419], ["Sr", 0.2506, 0.2526, 0.9375], ["O", 0.5418, 0.8474, 0.9527], ["N", 0.8735, 0.4026, 0.6495], ["O", 0.1958, 0.4638, 0.955], ["Sr", 0.4912, 0.9587, 0.5921], ["O", 0.0191, 0.6604, 0.6715], ["B", 0.1779, 0.4004, 0.4945], ["N", 0.6344, 0.7239, 0.8128], ["O", 0.088, 0.897, 0.733], ["O", 0.6342, 0.6307, 0.9762], ["O", 0.7374, 0.929, 0.5168], ["N", 0.862, 0.7633, 0.6976], ["Sr", 0.0229, 0.9857, 0.9366], ["O", 0.4149, 0.6514, 0.95], ["N", 0.225, 0.5865, 0.8989], ["N", 0.6297, 0.598, 0.4201], ["O", 0.2399, 0.5371, 0.5657], ["B", 0.233, 0.0832, 0.6444], ["O", 0.5479, 0.2156, 0.9719], ["O", 0.6376, 0.1537, 0.806], ["O", 0.0421, 0.2176, 0.6903], ["N", 0.0549, 0.6739, 0.8352], ["O", 0.9921, 0.0628, 0.7949], ["O", 0.9087, 0.9828, 0.6405], ["Sr", 0.1114, 0.0412, 0.8452], ["O", 0.7131, 0.0384, 0.9651], ["N", 0.6556, 0.1992, 0.6539], ["Sr", 0.4628, 0.0206, 0.6856], ["B", 0.7095, 0.1435, 0.6243], ["O", 0.9695, 0.9844, 0.4555], ["N", 0.1565, 0.2455, 0.8717], ["N", 0.2905, 0.3847, 0.4883], ["O", 0.6144, 0.4059, 0.8262], ["N", 0.5489, 0.4211, 0.591], ["O", 0.2668, 0.9077, 0.8156], ["B", 0.3311, 0.2783, 0.4813], ["N", 0.137, 0.1217, 0.9724], ["Sr", 0.0098, 0.1594, 0.6258], ["O", 0.7675, 0.4492, 0.961], ["B", 0.2129, 0.5245, 0.9262], ["O", 0.5237, 0.4821, 0.6552], ["B", 0.9286, 0.661, 0.6936], ["O", 0.6177, 0.595, 0.6138], ["B", 0.6991, 0.6427, 0.8209], ["B", 0.1512, 0.3869, 0.6189], ["Sr", 0.9613, 0.4263, 0.5326], ["O", 0.4981, 0.6011, 0.8951], ["B", 0.3002, 0.6115, 0.5532], ["O", 0.6873, 0.756, 0.5398], ["B", 0.9376, 0.9402, 0.6071], ["O", 0.3837, 0.2144, 0.5062], ["O", 0.6712, 0.0467, 0.6108], ["Sr", 0.7243, 0.9131, 0.6579], ["N", 0.9323, 0.8257, 0.5993], ["O", 0.8127, 0.0688, 0.7336], ["B", 0.5178, 0.3065, 0.5893], ["N", 0.2327, 0.1758, 0.6676], ["N", 0.6566, 0.6936, 0.702], ["N", 0.8578, 0.2391, 0.5215], ["O", 0.0246, 0.6951, 0.9583], ["Sr", 0.1738, 0.9419, 0.5757], ["O", 0.5815, 0.2834, 0.9142]]}, "definitions": "The barrier for holes is the channel's valence edge less the insulator's, and that for electrons is the insulator's conduction edge less the channel's. By our own rule, the glass's valence edge passes over one filled level for every 20 anions, which in oxides usually puts it 0.2 to 0.7 eV under the highest, and with nitrogen can put it further. Its conduction edge passes over up to as many empty levels that are spread over fewer than ten atoms.", "run_times": ["r²SCAN and HSE06 on the channel's crystal in our DFT code (8 atoms): 64 s on 16 vCPUs (AMD EPYC).", "melt, quench and vibrations of the glass with PET-MAD, 6 runs (117 atoms): 957 to 3,078 s each on 4 vCPUs (AMD EPYC, Intel Xeon).", "r²SCAN relaxation of the glass in our DFT code, 6 runs (117 atoms): 251 to 1,300 s each on 16 vCPUs (AMD EPYC, Intel Xeon).", "levels of the glass in our DFT code, once with HSE06 and twice with dielectric-dependent PBE0, 6 runs (117 atoms): 230 to 487 s each on 16 vCPUs (AMD EPYC, Intel Xeon).", "melt and quench of the insulator on the channel with PET-MAD, 10 runs (272 atoms): 615 to 1,948 s each on 16 vCPUs (AMD EPYC, Intel Xeon).", "r²SCAN relaxation of the stack in our DFT code, 10 runs (272 atoms): 519 to 1,166 s each on 16 vCPUs (AMD EPYC, Intel Xeon)."]}